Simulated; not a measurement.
{"formula": "InOCl", "space_group": "Pmmn", "property": "refractive index and optical absorption", "method": {"name": "r²SCAN+rVV10 by independent particles, moved to HSE06's gap, without excitons, local fields, phonons or spin–orbit coupling", "program": "dft", "known_error": "In our tests on 54 crystals with direct gaps over 1.2 eV, it missed the refractive index measured below the gap by 3% on average, while Abbe numbers were about a quarter too high, and absorption near the edge was often only half the measured."}, "notes": ["Local fields would lower the index and the absorption most for light polarised perpendicular to its layers. In our tests on four layered semiconductors, that index less the one within the layers was 0.2 to 0.6 too high, so a large birefringence may be half the real one, and a small one many times too small or of the wrong sign.", "The remaining notes are on the crystal's structure and ground state.", "The gap in r²SCAN+rVV10 is typically 20 to 30% too narrow, by our tests."], "caution": "The crystal's structure or ground state is in some doubt; see the notes after the results.", "structure": {"origin_choice": 2, "cell": {"a": 3.533, "b": 4.077, "c": 8.064}, "sites": [["In", "2a", 0.25, 0.25, 0.1233], ["O", "2b", 0.25, 0.75, 0.0459], ["Cl", "2b", 0.25, 0.75, 0.6535]], "relaxed_in": "r²SCAN+rVV10", "starting_structure": "a calculated one from the Materials Project"}, "values": {"refractive_index_at_long_wavelengths": 1.85, "electronic_permittivity": 3.44, "refractive_index_at_589_nm": 1.89, "refractive_index_at_589_nm_by_polarisation": {"along a": 1.94, "along b": 1.83, "along c": 1.9}, "birefringence_at_long_wavelengths": 0.099, "birefringence_at_589_nm": 0.105, "abbe_number": 33, "onset_of_direct_absorption_at_1_per_μm_eV": 4.52, "onset_above_band_gap_eV": 0.52, "onset_of_direct_absorption_at_10_per_μm_eV": 4.96, "direct_absorption_at_589_nm_per_μm": 0, "efficiency_of_an_ideal_solar_cell_0.5_μm_thick_by_direct_absorption_percent": 0.0}, "ground_state": {"method": "r²SCAN+rVV10", "program": "dft", "energy_above_hull_meV_per_atom": 0, "magnetic_order": "none"}, "notes_on_the_results": {"notes": ["Every transition is moved up by 0.92 eV, which makes the least direct gap 4.28 eV, as in HSE06. The band gap in HSE06 is 4.01 eV, and without phonons nothing is absorbed between the two.", "The transition across r²SCAN+rVV10's least direct gap, at Γ, is weak: its Kane energy 2|p|²/m is 0.44 eV, as a mean over polarisations (1.3 along a, 0.00 along b and 0.00 along c). The first transition at that point whose mean Kane energy is 1 eV or more lies 0.22 eV higher.", "Some polarisation reaches 1 per μm at 4.41 eV, and at 4.60 eV all of them do, a spread of 0.18 eV. By axis, it is first reached at 4.41 eV along a, 4.51 eV along b and 4.60 eV along c.", "Up to 11 eV, the mean ε₂, smoothed, has peaks of 3.0 at 7.6 eV and 4.7 at 9.4 eV.", "The onsets share the error of HSE06's gap. In our tests on crystals other than halides to which it gave 4 to 6 eV, HSE06 missed 14 measured band gaps by 0.4 eV on average, nearly always too narrow, and 28 edges of absorption by as much, either way.", "The remaining notes are on the crystal's structure and ground state.", "Learned potentials relaxed some other structures of this formula and put them higher, and DFT didn't calculate them, so one may still be lower."]}, "run_times": {"this_property": ["HSE06 single point (6 atoms, 64 k-points): 8 s on 16 vCPUs (AMD EPYC).", "r²SCAN+rVV10 single point with independent-particle optics, 2 runs (6 atoms, 144 k-points): 8 s (1 k-point for the optics, 12 empty bands) and 79 s (24 empty bands) on 4 vCPUs (AMD EPYC).", "Together these used 7.9 vCPU-minutes."]}}